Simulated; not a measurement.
{"formula": "CaIn2P2", "space_group": "P6_3/mmc", "property": "point defect", "of": {"defect": "Ge on P's site"}, "method": {"name": "HSE06 supercell at one k-point, with the atoms held where r²SCAN left them after a search in PBEsol, and corrected for its size", "program": "VASP 6.6.1, with our DFT code for the band gap and the permittivities, and pydefect 0.10.1 for the correction", "known_error": "Only two deep acceptors' levels were checked, which were 0.06 and 0.13 eV deeper than measured."}, "notes": ["Charges from +1 to −1 were calculated, in a supercell of 70 atoms whose images lie 10.7 Å apart. There, at one mean-value k-point, away from Γ, VASP relaxed nine defect structures with PBEsol, and then, with r²SCAN, the best at each charge that the defect held. A relaxation stops, often at its first step in the second functional, once it is predicted to gain under 4 meV more in the first or 8 meV in the second, and that gain is counted. One that runs out of steps may have up to 50 meV left. The size correction (after Kumagai and Oba) uses a static permittivity of 15.9 to 19.5 by axis.", "Only the nearest neighbours are listed, so longer bonds may be left out.", "A shallow level's depth isn't the hybrid's own, since the model takes its mass and permittivity from the study in r²SCAN."], "structure": {"cell": {"a": 4.048, "c": 17.479}, "sites": [["Ca", "2a", 0, 0, 0], ["In", "4f", "1/3", "2/3", 0.1701], ["P", "4f", "1/3", "2/3", 0.6027]], "relaxed_in": "r²SCAN", "starting_structure": "a measured one from the Crystallography Open Database"}, "values": {"host_band_gap_eV": 1.12, "stable_charges": [0, -1], "transition_levels": [{"charges": "0/-1", "above_valence_band_eV": 0.01, "below_conduction_band_eV": 1.11, "kind": "shallow acceptor"}]}, "ground_state": {"method": "r²SCAN", "program": "our DFT code", "energy_above_hull_meV_per_atom": 0, "magnetic_order": "none"}, "notes_on_the_results": {"notes": ["VASP then ran HSE06 on two of the defect's structures and on the perfect cell, with the atoms held. Those are the states that were stable in r²SCAN or might become so, and the hybrid hasn't tested any other charge. The valence-band top is the perfect cell's highest level, moved by r²SCAN's step from its k-point to the true top, and the gap of 1.1 eV is HSE06's by our DFT code.", "As the Fermi level rises through the gap, the defect's charge goes from 0 to −1. (0/−1) is shallow: no deeper state of its hole was found, and a hydrogen-like model with a calculated band mass of 0.22 free-electron masses binds it by roughly 0.01 eV. No positive state was found to be stable in the gap.", "Counting from the valence-band top, the study from r²SCAN's energies, in the same gap, has (0/−1) shallow, about 0.01 eV from the valence-band top by a hydrogen-like model.", "At a charge of −1, it has 3 In at 2.61 Å and 3 Ca at 2.93 Å, where P had 3 In at 2.62 Å and 3 Ca at 2.95 Å.", "The remaining notes are on the crystal's structure and ground state.", "At its size, the gap in r²SCAN is typically 20 to 40% too narrow, by our tests, and can be under half the real one."]}, "run_times": {"this_property": ["Our DFT code, r²SCAN single point (10 atoms, 72 k-points): 11 s on 4 vCPUs (Intel Xeon Platinum 8488C).", "Our DFT code, HSE06 single point with band energies (10 atoms, 98 k-points, bands at 3 k-points): 84 s on 16 vCPUs (AMD EPYC).", "Our DFT code, r²SCAN single point with band energies (10 atoms, 98 k-points, bands at 4 k-points): 9 s on 4 vCPUs (AMD EPYC).", "Our DFT code, r²SCAN DFPT Γ-point phonons, permittivity and Born charges with their ground state (10 atoms, 128 k-points, further k-points of its own for the field's response): 95 s on 16 vCPUs (Intel Xeon).", "pydefect, finite-size charge corrections, 10 runs: 2 to 3 s each on 4 vCPUs, summing to 23 s.", "Its runs, timed or not, include those on the perfect crystal, and the semilocal search for the defect's structures."]}}